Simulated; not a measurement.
{"formula": "ZnGa2O4", "space_group": "Fd-3m", "property": "the electronic and static permittivities, Born charges and optical vibrations at Γ", "method": {"name": "the dielectric response, starting from the crystal as relaxed in PBE+D3", "program": "our DFT code", "run_in": "PBE+D3", "as_run": ["Our DFT code calculated the response to a field and the vibrations at Γ by perturbation theory in PBE+D3, for the relaxed crystal."], "by_quantity": ["birefringence: PBE+D3, of the electrons alone, at long wavelengths; in size", "refractive index: PBE+D3, of the electrons alone, at long wavelengths"], "in_general": "Perturbation theory gives the electronic permittivity and, except in most magnets, the Born charges. Where it can't take the ground state's functional, another stands in. Harmonic vibrations give the ions' part. Against measurements, r²SCAN's electronic permittivity was typically 5% off (HSE06's 2%), at worst 31% high or 66% low, and the top frequency 3%. Across 120 crystals, r²SCAN's static permittivity was typically 4% off below 20, and 21% above. Our DFT code gives the electrons' response and force constants. A repeat uses VASP. Our own scripts take slopes where runs give only forces or Berry phases, impose symmetry and sum rules, find the modes, and apply Gonze and Lee's formulas."}, "notes": ["Our DFT code calculated the response to a field and the vibrations at Γ by perturbation theory in PBE+D3, for the relaxed crystal."], "structure": {"origin_choice": 2, "cell": {"a": 8.395}, "sites": [["Zn", "8a", 0.125, 0.125, 0.125], ["Ga", "16d", 0.5, 0.5, 0.5], ["O", "32e", 0.2614, 0.2614, 0.2614]], "relaxed_in": "PBE+D3", "starting_structure": "a calculated one from the Materials Project"}, "values": {"electronic_permittivity": 4.24, "static_permittivity": 11.4, "refractive_index": 2.058, "birefringence": 0, "lowest_optical_vibration_at_Γ_in_cm⁻¹": 125, "highest_vibration_at_Γ_without_the_longitudinal_shift_in_cm⁻¹": 677, "highest_vibration_at_Γ_with_the_longitudinal_shift_in_cm⁻¹": 677}, "notes_on_the_results": {"notes": ["Electronic permittivity ε∞, with the ions held: 4.24. Well below the gap and above the vibrations, the mean gives a refractive index of 2.058.", "Born charges in e, as means over directions: Zn +2.28, Ga +3.09 (principal values +2.79, +2.79 and +3.68), O −2.11 (principal values −2.38, −1.98 and −1.98).", "Static permittivity, with the ions free and the cell held: 11.4. Of the 7.18 that the ions add to the mean, 4.85 comes from the vibration at 377 cm⁻¹ (kinetic energy 66% O and 34% Ga) and 1.57 from that at 318 cm⁻¹ (69% Ga, 20% Zn and 11% O). The lowest vibration that adds 0.1 or more is at 165 cm⁻¹ (54% Zn and 38% Ga), and adds 0.31. The polar vibrations' mean frequency, weighted by what each adds and taken over inverse squares, is 339 cm⁻¹.", "Optical vibrations at Γ, without the longitudinal shift, in cm⁻¹: 125 (×3), 165* (×3), 177 (×3), 206 (×2), 316 (×3), 318* (×3), 349 (×2), 377* (×3), 388, 402 (×3), 444 (×3), 527 (×2), 535* (×3), 576 (×3), 665, 677. Those marked * are infrared-active. The lowest one's kinetic energy is 94% Ga, and the highest one's 100% O. With the field that a long polar wave brings, the polar vibrations reach 638 cm⁻¹ at most, so the highest frequency is still the 677 of one that isn't polar."]}, "run_times": {"this_calculation": ["Our DFT code, PBE+D3 DFPT Γ-point phonons, permittivity and Born charges with their ground state (14 atoms, 5×5×5 k-mesh, 6×6×6 k-mesh for the field's response in a reduced basis): 1.8 min on 16 vCPUs (Intel Xeon)."]}}